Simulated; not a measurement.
{"formula": "Hf4Al11Si", "space_group": "Pmmm", "property": "surface energy and work function", "of": {"face": "(0 0 1)", "terminations": ["Al, with Hf at 0.21 Å beneath it as cut", "2 Al, with HfAl at 2.17 Å beneath it as cut"]}, "method": {"name": "r²SCAN on a slab", "program": "dft", "known_error": "In our r²SCAN tests, work functions were 0.2 eV too low on average and up to 0.7 (37 faces of 16 crystals), and five elements' mean surface energies within 21% of measurement; compounds' are untested."}, "notes": ["The surface stress is rough: in our test on one face of a metal, it went from 0.8 to 1.9 N/m with the mesh and the thickness.", "The cut breaks 25.5 Al–Al (2.85 to 2.87 Å) and 25.5 Hf–Al (3.01 to 3.02 Å) bonds per nm², for the two new faces together.", "The slab's two sides differ, so its energy and stress are their means, and any pair of numbers is in the order of the terminations.", "The slab is bare and stoichiometric. A learned potential (PET-OMat) chose its cut and starting positions, from which r²SCAN relaxed it, with its middle held. A reconstruction may have been missed, and no other thickness was tried.", "The values leave out spin–orbit coupling."], "structure": {"cell": {"a": 3.944, "b": 3.983, "c": 16.962}, "sites": [["Hf", "2q", 0, 0, 0.1215], ["Hf", "2t", 0.5, 0.5, 0.385], ["Al", "1b", 0.5, 0, 0], ["Al", "1d", 0.5, 0, 0.5], ["Al", "1e", 0, 0.5, 0], ["Al", "2q", 0, 0, 0.3727], ["Al", "2r", 0, 0.5, 0.2511], ["Al", "2s", 0.5, 0, 0.2511], ["Al", "2t", 0.5, 0.5, 0.1243], ["Si", "1g", 0, 0.5, 0.5]], "relaxed_in": "r²SCAN", "starting_structure": "a calculated one, made by putting other elements into a structure from the Materials Project or the Crystallography Open Database and relaxing it with the learned potential PET-OMat", "slab": {"atoms": 16, "thickness_A": 17.0, "surface_cell": {"a": 3.94, "b": 3.98, "gamma": 90.0}}}, "values": {"mean_surface_energy_J_per_m2": 1.65, "work_function_eV": [4.01, 4.22], "mean_tensile_surface_stress_averaged_over_directions_N_per_m": 0.5, "outer_atoms_move_out_from_slab_middle_A": [{"Al": 0.04}, {"Al": -0.08}]}, "ground_state": {"method": "r²SCAN", "program": "dft", "energy_above_hull_meV_per_atom": 24, "magnetic_order": "none"}, "notes_on_the_results": {"notes": ["Another cut of this face gives 1.79 J/m², as the mean of its two sides."]}, "run_times": {"this_property": ["The learned potential PET-OMat, first guess at the structure, which DFT may not use (16 atoms): 6 s on 4 vCPUs (AMD EPYC).", "The learned potential PET-OMat, screening and relaxations of candidate slabs, 3 runs (at most 112 atoms): from 50 s (1 face) to 5.2 min (14 faces) on 16 vCPUs (AMD EPYC), summing to 7.2 min.", "r²SCAN relaxation in a fixed cell, 4 runs (cell with vacuum): from 16 s (16 atoms, 100 k-points, 5 steps) to 1.8 min (80 atoms, 14 k-points, 5 steps) on 16 vCPUs (AMD EPYC), summing to 4.2 min.", "r²SCAN single point, 7 runs: from 14 s (16 atoms, 952 k-points) to 91 s (80 atoms, 30 k-points, cell with vacuum) on 16 vCPUs, summing to 4.8 min.", "Together these used 4.3 vCPU-hours.", "These runs were for 4 cuts of its faces together."]}}